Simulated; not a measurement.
{"formula": "KBiP2S6", "space_group": "P2_1", "property": "refractive index and optical absorption", "method": {"name": "r²SCAN with spin–orbit coupling, by independent particles, with the shift that would give HSE06's gap without the coupling, and without excitons, local fields or phonons", "program": "dft", "known_error": "In our tests it missed 15 measured gaps of compounds of Tl, Pb or Bi by 0.4 eV on average, mostly too low, and eight refractive indices were 4% too high."}, "notes": ["Each transition is smeared by 0.1 eV, which limits how well an onset is placed.", "Local fields, which are strong in a molecule or a molecular ion, would lower the index most along its bonds, and can halve the birefringence.", "The remaining notes are on the crystal's structure and ground state.", "Without spin–orbit coupling, the gap in r²SCAN of a compound of Pb, Bi or Po can be far wider than the real one, as it is in PbTe and Bi₂Te₃.", "With spin–orbit coupling a gap in r²SCAN is usually too narrow, so it needn't be nearer the real one than the gap without."], "structure": {"cell": {"a": 6.69, "b": 7.551, "c": 9.942, "beta": 92.17}, "sites": [["K", "2a", 0.1981, 0, 0.0022], ["Bi", "2a", 0.2931, 0.7408, 0.485], ["P", "2a", 0.187, 0.2894, 0.328], ["P", "2a", 0.2977, 0.5121, 0.2013], ["S", "2a", 0.0741, 0.7033, 0.7521], ["S", "2a", 0.0901, 0.7032, 0.2291], ["S", "2a", 0.1549, 0.4026, 0.5152], ["S", "2a", 0.3265, 0.4279, 0.0159], ["S", "2a", 0.407, 0.1005, 0.3288], ["S", "2a", 0.4492, 0.0897, 0.69]], "relaxed_in": "r²SCAN", "starting_structure": "a measured one from the Crystallography Open Database"}, "values": {"refractive_index_at_long_wavelengths": 2.5, "electronic_permittivity": 6.26, "refractive_index_at_589_nm": 2.77, "refractive_index_at_589_nm_by_polarisation": {"at 25° from a": 2.71, "along b": 2.75, "at 27° from c": 2.84}, "birefringence_at_long_wavelengths": 0.093, "birefringence_at_589_nm": 0.127, "abbe_number": null, "onset_of_direct_absorption_at_1_per_μm_eV": 2.53, "onset_above_band_gap_eV": 0.16, "onset_of_direct_absorption_at_10_per_μm_eV": 2.74, "direct_absorption_at_589_nm_per_μm": 0, "efficiency_of_an_ideal_solar_cell_0.5_μm_thick_by_direct_absorption_percent": 10.8}, "measured": ["The measured optical gap is 2.3 ± 0.1 eV, at room temperature, by diffuse reflectance, on a powder, taken here to be of the form with space group P2_1 (Nguyen et al., Chemical Science, 2022).", "A measured optical gap includes the effect of vibrations, which usually narrow it, by as much as 1 eV in the widest gaps. The exciton's binding lowers it too, and only some calculations include that. It can lie above a calculated one where the gap is indirect or forbidden, or where it is read from a Tauc plot, which depends on the kind of transition that is assumed."], "ground_state": {"method": "r²SCAN", "program": "dft", "energy_above_hull_meV_per_atom": 0, "magnetic_order": "none"}, "notes_on_the_results": {"notes": ["Every transition is moved up by 0.57 eV, which without the coupling would make the least direct gap 3.16 eV, as in HSE06. The coupling narrows r²SCAN's least direct gap by 0.63 eV, to 1.96 eV, which the shift makes 2.53 eV. It narrows r²SCAN's band gap by 0.70 eV, and the same change turns the 3.07 eV in HSE06 into 2.37 eV.", "The polarisations' onsets lie close together: their spread, from where one reaches 1 per μm to where all do, is 0.02 eV.", "Up to 10 eV, the mean ε₂, smoothed, has peaks of 5.1 at 3.1 eV, 7.9 at 5.5 eV and 6.0 at 8.8 eV.", "The mean index rises by 0.4258 from 656 to 486 nm, for an Abbe number of 4.2, which doesn't count, since the crystal absorbs at or near those wavelengths.", "Sunlight (AM1.5G) offers 7.9 mA/cm² above the band gap of 2.37 eV, of which a film 500 nm thick on a mirror, with no reflection at its front, absorbs 5.7. With only the radiative loss of a perfect absorber with that gap, a film's efficiency would be 10.8%.", "Without the coupling, by the same functional and shift, absorption would reach 1 per μm at 3.23 eV, which is 0.16 eV above its band gap of 3.07 eV; the index at 589 nm would be 2.63; the Abbe number would be 10.5; a film's efficiency would be 2.6%."]}, "run_times": {"this_property": ["r²SCAN single point (20 atoms, 24 k-points): 18 s on 4 vCPUs (AMD EPYC).", "HSE06 single point with band energies (20 atoms, 24 k-points, bands at 4 k-points): 2.9 min on 32 vCPUs (AMD EPYC).", "r²SCAN+SOC single point with band energies (20 atoms, 24 k-points, with a search for the band edges): 21 min on 16 vCPUs (AMD EPYC).", "r²SCAN+SOC single point with independent-particle optics (20 atoms, 24 k-points, 192-point k-mesh for the optics, 184 empty bands): 18 min on 16 vCPUs (AMD EPYC).", "r²SCAN single point with independent-particle optics (20 atoms, 24 k-points, 192-point k-mesh for the optics, 92 empty bands): 82 s on 16 vCPUs (AMD EPYC).", "r²SCAN single point with independent-particle optics (20 atoms, 36 k-points, 92 empty bands): 11 min on 4 vCPUs (AMD EPYC).", "Together these used 13 vCPU-hours."]}}